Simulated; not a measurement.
{"formula": "Ca(BC4N4)2·3H2O", "space_group": "P-1", "property": "one free layer's structure and bands, and the energy to peel it off the crystal", "method": {"name": "r²SCAN+rVV10, with HSE06 for the gap that is marked so", "program": "dft", "known_error": "In our tests its exfoliation energies lay within the wide scatter of measurements for three crystals and 35% under the one measurement for a fourth, the gaps of 11 monolayers were on average a fifth narrower than tunnelling spectra give on a substrate (which itself narrows them), and the ionisation energies of three dichalcogenides were within 0.15 eV of the usual values on a substrate, so that with the narrow gaps their affinities came out 0.4 to 0.6 eV too large, while wide-gap BN's ionisation energy was 1.5 eV too small. Those tests were all without HSE06."}, "notes": ["Energies are for each Å² that the layer has in the crystal.", "The layers touch through hydrogen atoms and may be held by hydrogen bonds, which hold none of the crystals in our tests.", "Here k is in the reciprocal vectors of the layer's cell.", "The layer's values leave out spin–orbit coupling.", "The shortest contact between the crystal's layers is N–H.", "The layer was relaxed with about 14 Å of vacuum between its images, keeping its symmetry, and wasn't tested for distortions or unstable vibrations.", "The space group and the ground state are the bulk crystal's, as are the sizes of the errors in the later notes, though their warnings about the method hold for the layer too.", "The remaining notes are on the crystal's structure and ground state.", "The gap in r²SCAN+rVV10 is typically 20 to 30% too narrow, by our tests."], "caution": "Some of these results are doubtful; see the notes after them.", "structure": {"free_layer": {"layer_group_in_its_standard_setting": "p-1", "cell": {"a": 8.945, "b": 11.137, "gamma": 119.23}, "columns": ["element", "x", "y", "height_Å"], "atoms": [["Ca", 0.1678, 0.1227, -1.498], ["Ca", 0.8322, 0.8773, 1.498], ["B", 0.6823, 0.5453, -2.585], ["B", 0.3365, 0.7722, -1.065], ["B", 0.6635, 0.2278, 1.065], ["B", 0.3177, 0.4547, 2.585], ["C", 0.7667, 0.6646, -3.656], ["C", 0.4877, 0.4327, -2.819], ["C", 0.7816, 0.46, -2.587], ["C", 0.4776, 0.8203, -2.198], ["C", 0.2118, 0.8319, -1.35], ["C", 0.6957, 0.6223, -1.211], ["C", 0.2309, 0.6111, -0.946], ["C", 0.5573, 0.174, -0.286], ["C", 0.4427, 0.826, 0.286], ["C", 0.7691, 0.3889, 0.946], ["C", 0.3043, 0.3777, 1.211], ["C", 0.7882, 0.1681, 1.35], ["C", 0.5224, 0.1797, 2.198], ["C", 0.2184, 0.54, 2.587], ["C", 0.5123, 0.5673, 2.819], ["C", 0.2333, 0.3354, 3.656], ["O", 0.0587, 0.0428, -3.643], ["O", 0.9823, 0.2292, -1.563], ["O", 0.8584, 0.9717, -0.822], ["O", 0.1416, 0.0283, 0.822], ["O", 0.0177, 0.7708, 1.563], ["O", 0.9413, 0.9572, 3.643], ["N", 0.8443, 0.7609, -4.307], ["N", 0.5922, 0.8619, -2.927], ["N", 0.3522, 0.3387, -2.86], ["N", 0.8422, 0.3899, -2.697], ["N", 0.1249, 0.8787, -1.585], ["N", 0.4649, 0.1444, -1.182], ["N", 0.1533, 0.4942, -0.788], ["N", 0.7089, 0.6875, -0.278], ["N", 0.2911, 0.3125, 0.278], ["N", 0.8467, 0.5058, 0.788], ["N", 0.5351, 0.8556, 1.182], ["N", 0.8751, 0.1213, 1.585], ["N", 0.1578, 0.6101, 2.697], ["N", 0.6478, 0.6613, 2.86], ["N", 0.4078, 0.1381, 2.927], ["N", 0.1557, 0.2391, 4.307], ["H", 0.0671, 0.1018, -4.373], ["H", 0.9873, 0.9482, -3.957], ["H", 0.9252, 0.2496, -2.283], ["H", 0.7873, 0.9132, -1.542], ["H", 0.0431, 0.3198, -1.118], ["H", 0.854, 0.0574, -0.922], ["H", 0.146, 0.9426, 0.922], ["H", 0.9569, 0.6802, 1.118], ["H", 0.2127, 0.0868, 1.542], ["H", 0.0749, 0.7504, 2.283], ["H", 0.0127, 0.0518, 3.957], ["H", 0.9329, 0.8982, 4.373]], "relaxed_in": "r²SCAN+rVV10"}, "bulk_crystal": {"cell": {"a": 9.094, "b": 9.715, "c": 10.219, "alpha": 70.4, "beta": 90.97, "gamma": 64.65}, "sites": [["Ca", "2i", 0.1236, 0.4207, 0.194], ["B", "2i", 0.2666, 0.8496, 0.844], ["B", "2i", 0.4471, 0.7783, 0.3598], ["C", "2i", 0.1735, 0.9529, 0.6846], ["C", "2i", 0.1799, 0.755, 0.9418], ["C", "2i", 0.2702, 0.9808, 0.9022], ["C", "2i", 0.3401, 0.9721, 0.2896], ["C", "2i", 0.3333, 0.699, 0.4298], ["C", "2i", 0.4066, 0.2634, 0.5238], ["C", "2i", 0.4486, 0.7262, 0.8423], ["C", "2i", 0.4777, 0.2997, 0.752], ["O", "2i", 0.049, 0.6886, 0.6906], ["O", "2i", 0, 0.6058, 0.3148], ["O", "2i", 0.1496, 0.3948, 0.9607], ["N", "2i", 0.1182, 0.0367, 0.5673], ["N", "2i", 0.1255, 0.6826, 0.0211], ["N", "2i", 0.2606, 0.0861, 0.9356], ["N", "2i", 0.2638, 0.1132, 0.2451], ["N", "2i", 0.2499, 0.6398, 0.4753], ["N", "2i", 0.3016, 0.294, 0.4379], ["N", "2i", 0.4205, 0.3642, 0.8281], ["N", "2i", 0.4187, 0.3537, 0.1674], ["H", "2i", 0.012, 0.2067, 0.3899], ["H", "2i", 0.0776, 0.2808, 0.7398], ["H", "2i", 0.0699, 0.6078, 0.3863], ["H", "2i", 0.1356, 0.6235, 0.6513], ["H", "2i", 0.1837, 0.281, 0.9705], ["H", "2i", 0.2404, 0.4138, 0.9231]], "relaxed_in": "r²SCAN+rVV10", "starting_structure": "a measured one from the Crystallography Open Database"}}, "values": {"exfoliation_energy_meV_per_Å2": null, "exfoliation_energy_without_relaxing_the_layer_meV_per_Å2": 40.7, "layer_band_gap_eV": null, "layer_spacing_in_the_crystal_Å": 7.79, "shortest_contact_between_layers_Å": 1.88}, "ground_state": {"method": "r²SCAN+rVV10", "program": "dft", "energy_above_hull_meV_per_atom": 431, "magnetic_order": "none"}, "notes_on_the_results": {"notes": ["The state of the free layer is in doubt, since its cell was still changing at our limit on its steps. So the relaxed layer's figures are unreliable, and none is given as a value. Its structure is given as its runs left it.", "The layer changes its shape when it's freed, with atoms moving by up to 2.4 Å.", "The crystal's layers may have a better stacking, from which peeling would take more, but the search for it didn't settle.", "The layer's gap comes out indirect, with its valence top at Γ and its conduction bottom at k = (0, 0.5), but by under 0.1 eV, too little for the method to settle.", "In HSE06, by the DFT code, at the same positions and without spin–orbit coupling, the layer's gap is 7.61 eV, direct or nearly so. The crystal's gap in HSE06 is 7.30 eV.", "The remaining notes are on the crystal's structure and ground state.", "The crystal's relaxation moved far from the starting structure."]}, "run_times": {"this_property": ["r²SCAN+rVV10 single point, 8 runs (56 atoms): from 11 s (24 k-points) to 19 s (6 k-points, cell with vacuum) on 16 vCPUs (AMD EPYC), summing to 1.9 min.", "r²SCAN+rVV10 relaxation in a fixed cell, 12 runs (56 atoms, 6 k-points, cell with vacuum): from 24 s (8 steps) to 2.1 min (20 steps) on 16 vCPUs (AMD EPYC), summing to 13 min.", "r²SCAN+rVV10 single point with band energies, 2 runs (56 atoms, 6 k-points, cell with vacuum): 65 s (bands at 46 k-points) and 69 s (bands at 28 k-points) on 16 vCPUs (AMD EPYC).", "HSE06 single point with band energies (56 atoms, 4 k-points, bands at 2 k-points, cell with vacuum): 67 s on 32 vCPUs (AMD EPYC).", "HSE06 single point (56 atoms, 8 k-points): 27 s on 32 vCPUs (AMD EPYC).", "Together these used 5.5 vCPU-hours."]}}